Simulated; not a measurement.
{"formula": "Ti2TaSn", "space_group": "P4/mmm", "property": "relaxed structure and formation energy", "method": {"name": "r²SCAN", "program": "dft", "known_error": "On alloys and other crystals with few anions or none in our tests, it missed measured formation enthalpies by 0.05 eV per atom and volumes by 1.5% on average. Its competing phases and elements may have used any of our builds. Put on one zero, their energies agreed within 0.13 meV per atom in nine of ten, but about one magnetic run in fifty ended in another state."}, "notes": ["A learned potential took the relaxation's first steps, and DFT finished it. No distortion of lower symmetry was looked for, except any that an order of spins or orbitals brings, so the crystal may be unstable against one.", "The values with spin–orbit coupling rest on a further run, with no atom moved. All the others leave it out.", "The hull is built from a list of measured and predicted phases of these elements, in the same method. Most of those were relaxed by a learned potential and then loosely by DFT, which in a few left the potential's cell as it was.", "In our tests the cohesive energies of 22 transition metals missed by 0.4 eV per atom on average, and a compound carries its elements' errors in proportion.", "The states at the Fermi level are averaged over about 0.1 eV.", "The formation energy is relative to ω-Ti (lower in r²SCAN than its usual form), bcc Ta and grey Sn.", "r²SCAN puts grey tin, the reference for Sn, about 0.1 eV per atom too far below white tin, the metal (against the real difference in Mehl et al., arXiv:2010.07168). So a metal's formation energy can be about 0.1 eV too high for each Sn atom, as our fit to measured intermetallics also finds, with a wide scatter. That changes its energy above the hull only where elemental Sn is a competing phase."], "values": {"formation_energy_eV_per_atom": -0.271, "energy_above_hull_meV_per_atom": 28, "cohesive_energy_eV_per_atom": 5.42, "band_gap_eV": 0.0, "states_at_fermi_level_per_eV_per_atom": 0.62, "unenhanced_sommerfeld_coefficient_mJ_per_K2_per_mol_of_atoms": 1.46, "density_g_per_cm3": 9.07, "volume_Å3_per_atom": 18.09, "magnetic_order": "none", "formation_energy_with_spin_orbit_eV_per_atom": -0.27, "band_gap_with_spin_orbit_eV": 0.0, "states_at_fermi_level_with_spin_orbit_per_eV_per_atom": 0.64, "dimensions_of_bonding": 3, "is_polar": false, "nearest_neighbours_Å": {"Ti–Ta": 2.82, "Ti–Sn": 2.92}, "neighbours": {"Ti": "4 Ta at 2.82 Å, 4 Sn at 2.92 Å and 6 Ti (1 at 2.92, 1 at 3.27 and 4 at 3.42 Å)", "Ta": "8 Ti at 2.82 Å, 2 Sn at 3.09 Å and 4 Ta at 3.42 Å", "Sn": "8 Ti at 2.92 Å, 2 Ta at 3.09 Å and 4 Sn at 3.42 Å"}, "lowest_mixture_of_other_formulas": [{"formula": "Ti2Sn", "space_group": "P6_3/mmc", "share_of_atoms": 0.6, "formation_energy_eV_per_atom": -0.382, "structure_is_from": "the Materials Project"}, {"formula": "Ta15Sn", "space_group": "Fm-3", "share_of_atoms": 0.267, "formation_energy_eV_per_atom": -0.055, "structure_is_from": "our own calculations"}, {"formula": "Ti3Sn", "space_group": "Pm-3n", "share_of_atoms": 0.133, "formation_energy_eV_per_atom": -0.344, "structure_is_by_analogy": true}], "energy_above_that_mixture_meV_per_atom": 19}, "structure": {"cell": {"a": 3.42, "c": 6.186}, "sites": [["Ti", "2g", 0, 0, 0.2359], ["Ta", "1c", 0.5, 0.5, 0], ["Sn", "1d", 0.5, 0.5, 0.5]], "relaxed_in": "r²SCAN", "before_relaxation": {"source": "a calculated one from the Alexandria database", "space_group": "P4/mmm", "cell": {"a": 3.429, "c": 6.204}, "sites": [["Ti", "2g", 0, 0, 0.2356], ["Ta", "1c", 0.5, 0.5, 0], ["Sn", "1d", 0.5, 0.5, 0.5]]}}, "notes_on_the_results": {"notes": ["The crystal lies 28 meV per atom above another structure of this formula, one built by analogy with a form of Ti₂NbSn, in space group Cmcm. That structure has a formation energy of −0.299 eV per atom and 17.9 Å³ per atom, and is listed with 8 atoms in its primitive cell. On its own mesh of k-points, that structure's gap is zero in r²SCAN.", "The relaxed crystal is itself among the listed phases, one from Alexandria.", "No lower state came from starting with parallel or opposed spins."]}, "run_times": {"relaxation_and_ground_state": ["The learned potential PET-MAD, first guess at the structure, which DFT may not use (4 atoms): 13 s on 4 vCPUs (AMD EPYC).", "r²SCAN single point, 11 runs: from 7 s (4 atoms, 500 k-points, light settings) to 25 s (8 atoms, 250 k-points, spin-polarised, light settings) on 4 vCPUs (Intel Xeon), summing to 2.7 min.", "r²SCAN relaxation (4 atoms, 486 k-points, 5 steps): 15 s on 4 vCPUs (Intel Xeon).", "r²SCAN relaxation (4 atoms, 2,800 k-points, 4 steps): 12 s on 16 vCPUs (Intel Xeon).", "r²SCAN single point with band energies (4 atoms, 576 k-points, bands at 269 k-points): 17 s on 4 vCPUs (Intel Xeon).", "r²SCAN single point with density of states (4 atoms, 2,000 k-points): 19 s on 4 vCPUs (Intel Xeon).", "r²SCAN+SOC single point with density of states (4 atoms, 2,000 k-points): 31 s on 16 vCPUs (Intel Xeon).", "Together these used 26 vCPU-minutes."]}}